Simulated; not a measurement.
{"formula": "Rb2NpTaS6", "space_group": "R-3m", "property": "Bader charges", "method": {"name": "r²SCAN+rVV10, with Bader's analysis of the density", "program": "our DFT code", "known_error": "In our tests on over 100 crystals, our DFT code's and VASP's mean charges of an element differed by 0.01 e in the median, and by about 0.3 e at most, in perchlorates, where our DFT code's match a calculation with all the electrons."}, "notes": ["Sites are numbered by element in the order of the structure's list, and are given only where an element's atoms differ by 0.05 e or more.", "A Bader charge is not an oxidation state: in a salt it's usually smaller, and in an alloy it also counts how the atoms share the space.", "Our own script averages the atoms' charges, and gives any maximum of the density on a bond between two like atoms of a non-metal or metalloid to those atoms.", "The values leave out spin–orbit coupling.", "The remaining notes are on the crystal's structure and ground state.", "A partly filled 5f shell has several states in r²SCAN, and a calculation can end in one that is up to 0.1 eV per atom above the lowest, with another gap and another ranking of the magnetic orders.", "The ground state's moments on neptunium are the spins alone, without the orbital moments that spin–orbit coupling brings. The real moments on neptunium, and their order, may be quite different, or they may vanish.", "r²SCAN puts the filled 5f levels of neptunium too high and the empty ones too low, so the real gap may be much wider than r²SCAN's.", "The ground state's band edges weren't searched for again with spin–orbit coupling, so its gap with that may be too wide. The ground state's two gaps alone don't show whether spin–orbit coupling has inverted the bands.", "r²SCAN+rVV10 can choose the wrong magnetic order, or give one to a crystal that really has none."], "values": {"mean_charges_e": {"Rb": 0.85, "Np": 1.98, "Ta": 2.2, "S": -0.98}, "charges_of_unlike_sites_e": {"Ta1": 2.25, "Ta2": 2.15}, "mean_basin_volumes_Å3": {"Rb": 27.3, "Np": 17.8, "Ta": 11.8, "S": 30.1}}, "structure": {"cell": {"a": 7.127, "c": 36.094}, "sites": [["Rb", "6c", 0, 0, 0.1267], ["Rb", "6c", 0, 0, 0.2895], ["Np", "6c", 0, 0, 0.4116], ["Ta", "3a", 0, 0, 0], ["Ta", "3b", 0, 0, 0.5], ["S", "18h", 0.1584, 0.8416, 0.4591], ["S", "18h", 0.1597, 0.8403, 0.0391]], "relaxed_in": "r²SCAN+rVV10", "starting_structure": "a calculated one from the Alexandria database"}, "ground_state": {"method": "r²SCAN+rVV10", "program": "our DFT code", "energy_above_hull_meV_per_atom": 117, "magnetic_order": "antiferromagnetic"}, "run_times": {"this_property": ["Our DFT code, r²SCAN+rVV10 single point with Bader charges (40 atoms, 128 k-points, spin-polarised): 5.0 min on 16 vCPUs (Intel Xeon)."]}}